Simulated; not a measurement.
{"formula": "SrCaHfSnO6", "space_group": "F-43m", "property": "elastic stiffness", "method": {"name": "r²SCAN, from the stresses under small strains with the atoms relaxed, at 0 K", "program": "dft", "known_error": "In our tests of r²SCAN on semiconductors and insulators without moments, the bulk modulus was typically 6% from the measured one (167 crystals), and the shear modulus 4%, mostly too high (57)."}, "notes": ["The values leave out spin–orbit coupling.", "The remaining notes are on the crystal's structure and ground state.", "The gap in r²SCAN is typically 20 to 30% too narrow, by our tests."], "caution": "Some of these results are doubtful; see the notes after them.", "structure": {"cell": {"a": 8.136}, "sites": [["Sr", "4a", 0, 0, 0], ["Ca", "4b", 0.5, 0.5, 0.5], ["Hf", "4c", 0.25, 0.25, 0.25], ["Sn", "4d", 0.75, 0.75, 0.75], ["O", "24g", 0.5012, 0.25, 0.25]], "relaxed_in": "r²SCAN", "starting_structure": "a calculated one from the Alexandria database"}, "values": {"bulk_modulus_GPa": null, "shear_modulus_GPa": null, "young_modulus_GPa": null, "poisson_ratio": null, "elastically_stable": null, "elastic_constants_GPa": null, "density_g_per_cm3": 6.42}, "ground_state": {"method": "r²SCAN", "program": "dft", "energy_above_hull_meV_per_atom": 96, "magnetic_order": "none"}, "notes_on_the_results": {"notes": ["A strain of about 1% moves atoms by up to 0.42 Å, and that cell ends about 10 meV per atom below the relaxed crystal. So the crystal is unstable, or only a small barrier keeps it from a lower structure, and there are no reliable elastic constants. Atoms of the site Ca move furthest, one of them roughly along b, under the strain ε₂ = +1%, ε₅ = +1.5%.", "A linear fit to the stresses all the same gives, in GPa, C₁₁ = 310, C₁₂ = 84.6, C₄₄ = 77.5 (atoms relaxed under strains of about 1%). Hill's mean of those gives a bulk modulus of 160 GPa and a shear modulus of 90.0 GPa. These numbers may be far off, and don't count as results.", "That fit includes the lower structure's stress, so its numbers aren't this crystal's."]}, "run_times": {"this_property": ["r²SCAN relaxation in a fixed cell for the elastic constants, 2 runs (10 atoms, 5×5×5 k-mesh, 9 steps): 57 to 85 s each on 4 vCPUs (Intel Xeon)."]}}